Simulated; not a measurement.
{"formula": "C4H14B5NO11", "space_group": "P-1", "property": "band gap", "method": {"name": "HSE06, without phonons or spin–orbit coupling, but for the values that name the coupling", "program": "dft", "known_error": "In our tests on crystals of molecules or rare-gas atoms, HSE06's gap was 2 to 4.6 eV narrower than our G₀W₀'s and 3.8 narrower than one measured band gap, though 0.3 above one edge of absorption."}, "notes": ["Coordinates of k are in the reciprocal axes of the conventional cell."], "values": {"band_gap_eV": 7.02, "gap_type": "direct", "valence_top_at": "Γ", "conduction_bottom_at": "Γ", "least_direct_gap_eV": 7.02, "band_gap_with_spin_orbit_eV": 7.02}, "structure": {"cell": {"a": 8.666, "b": 8.909, "c": 9.193, "alpha": 73.85, "beta": 78.65, "gamma": 64.27}, "sites": [["C", "2i", 0.002, 0.132, 0.2853], ["C", "2i", 0.0684, 0.6812, 0.795], ["C", "2i", 0.1514, 0.27, 0.0075], ["C", "2i", 0.2294, 0.0804, 0.075], ["H", "2i", 0.0163, 0.6113, 0.7514], ["H", "2i", 0.0193, 0.8808, 0.5918], ["H", "2i", 0.0557, 0.9383, 0.7491], ["H", "2i", 0.1108, 0.3482, 0.5212], ["H", "2i", 0.1726, 0.2913, 0.8839], ["H", "2i", 0.2083, 0.6259, 0.7749], ["H", "2i", 0.1747, 0.0123, 0.034], ["H", "2i", 0.2102, 0.3373, 0.0464], ["H", "2i", 0.2387, 0.9249, 0.2951], ["H", "2i", 0.2533, 0.1088, 0.2835], ["H", "2i", 0.2877, 0.1389, 0.6776], ["H", "2i", 0.3685, 0.0258, 0.0506], ["H", "2i", 0.3671, 0.6047, 0.4279], ["H", "2i", 0.4421, 0.6605, 0.929], ["B", "2i", 0.0712, 0.6445, 0.313], ["B", "2i", 0.2779, 0.6494, 0.1006], ["B", "2i", 0.3388, 0.3888, 0.3038], ["B", "2i", 0.4118, 0.734, 0.5418], ["B", "2i", 0.4573, 0.9127, 0.6639], ["O", "2i", 0.0294, 0.6605, 0.9546], ["O", "2i", 0.0841, 0.2721, 0.6142], ["O", "2i", 0.1351, 0.7369, 0.1903], ["O", "2i", 0.1586, 0.4719, 0.3612], ["O", "2i", 0.3175, 0.7215, 0.4461], ["O", "2i", 0.332, 0.7379, 0.971], ["O", "2i", 0.3531, 0.8874, 0.5848], ["O", "2i", 0.3686, 0.4777, 0.1489], ["O", "2i", 0.3829, 0.2108, 0.3049], ["O", "2i", 0.4048, 0.0635, 0.7054], ["O", "2i", 0.4454, 0.4009, 0.4043], ["N", "2i", 0.191, 0.0532, 0.2437]], "relaxed_in": "r²SCAN+rVV10", "starting_structure": "a measured one from the Crystallography Open Database"}, "ground_state": {"method": "r²SCAN+rVV10", "program": "dft", "energy_above_hull_meV_per_atom": 78, "band_gap_eV": 5.73, "magnetic_order": "none"}, "notes_on_the_results": {"notes": ["The valence bands are as high at the zone-boundary point k = (0.5, 0, 0), to within 0.01 eV.", "Spin–orbit coupling doesn't change the gap in r²SCAN on this structure, and so is taken not to change HSE06's."]}, "run_times": {"this_property": ["HSE06 single point with band energies (70 atoms, 12 k-points, bands at 6 k-points): 37 s on 32 vCPUs (Intel Xeon).", "r²SCAN single point, 2 runs (70 atoms): 13 s (3×3×3 k-mesh) and 25 s (80 k-points) on 16 vCPUs (AMD EPYC).", "r²SCAN single point with band energies, 2 runs (70 atoms, 3×3×3 k-mesh): 16 s (bands at 30 k-points) and 32 s (bands at 96 k-points) on 16 vCPUs (AMD EPYC).", "r²SCAN+SOC single point with band energies (70 atoms, 3×3×3 k-mesh, with a search for the band edges over many further k-points): 42 s on 16 vCPUs (AMD EPYC).", "Together these used 54 vCPU-minutes.", "Of these, the runs added for a study of the band edges with spin–orbit coupling (methods run: r²SCAN, r²SCAN+SOC) used 34 vCPU-minutes.", "A calculation may also rest on runs that weren't added for it."]}}